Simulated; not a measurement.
{"formula": "Zn3P2", "space_group": "P4_2/nmc", "property": "relaxed structure and ground state", "method": {"name": "PBE+D3", "program": "dft", "in_general": "The crystal is relaxed with density functional theory in a plane-wave PAW code, using PBE+D3, with spin. That is PBE, a GGA functional, with the D3(BJ) correction for dispersion forces. DFT starts from a learned potential's guess (PET-MAD or PET-OMat) where that lies near the starting structure, and from the starting structure too where the guess goes far. A few collinear magnetic orders are tried wherever a moment survives, and the relaxation keeps the starting symmetry unless such an order lowers it. All this is at 0 K, for perfectly ordered crystals, without zero-point energy, spin–orbit coupling or a Hubbard U."}, "structure": {"origin_choice": 2, "cell": {"a": 7.99, "c": 11.26}, "sites": [["Zn", "8g", 0.25, 0.0309, 0.1348], ["Zn", "8g", 0.25, 0.5031, 0.3955], ["Zn", "8g", 0.25, 0.5302, 0.8587], ["P", "4c", 0.75, 0.25, 0.0029], ["P", "4d", 0.25, 0.25, 0.4958], ["P", "8f", 0.0028, 0.9972, 0.25]], "relaxed_in": "PBE+D3", "starting_structure": "a measured one from the Crystallography Open Database", "before_relaxation": {"space_group": "P4_2/nmc", "origin_choice": 2, "cell": {"a": 8.078, "c": 11.397}, "sites": [["Zn", "8g", 0.25, 0.0325, 0.1334], ["Zn", "8g", 0.25, 0.5033, 0.3962], ["Zn", "8g", 0.25, 0.5324, 0.8568], ["P", "4c", 0.75, 0.25, 0.0029], ["P", "4d", 0.25, 0.25, 0.4943], ["P", "8f", 0.0043, 0.9957, 0.25]]}}, "values": {"volume_Å3_per_atom": 17.97, "density_g_per_cm3": 4.77, "formation_energy_eV_per_atom": -0.16, "band_gap_eV": 0.32, "least_direct_gap_eV": 0.32, "magnetic_order": "none"}, "measured": ["Measured at an unlisted temperature: a = 8.078 Å and c = 11.397 Å (Zhurnal Strukturnoi Khimii 45, 889, 2004; COD 1539991). The relaxed volume is 3.3% smaller. In the measured cell, the relaxed fractional coordinates put every atom within 0.03 Å of its measured place."], "notes_on_the_results": {"notes": ["Relaxed Zn₃P₂: space group P4_2/nmc, 40 atoms in the primitive cell, 17.97 Å³ per atom, 4.77 g/cm³", "Neighbours: Zn1 has 4 P (1 at 2.35, 2 at 2.38 and 1 at 2.73 Å) and 3 Zn (1 at 2.95 and 2 at 3.01 Å) [ZnP₄ tetrahedron, uneven bonds, angles 103 to 117°]. Zn2 has 4 P (1 at 2.31, 1 at 2.32 and 2 at 2.57 Å) and 5 Zn (1 at 2.95, 2 at 3.01 and 2 at 3.05 Å) [ZnP₄ tetrahedron, uneven bonds, angles 101 to 119°]. Zn3 has 4 P (1 at 2.35, 2 at 2.38 and 1 at 2.72 Å) and 2 Zn at 3.05 Å [ZnP₄ tetrahedron, uneven bonds, angles 102 to 116°]. P1 has 6 Zn (2 at 2.31, 2 at 2.35 and 2 at 2.73 Å). P2 has 6 Zn (2 at 2.32, 2 at 2.35 and 2 at 2.72 Å). P3 has 6 Zn (4 at 2.38 and 2 at 2.57 Å).", "Formation energy: −0.160 eV per atom, from hcp Zn (space group P6_3/mmc) and black P (space group Cmce; measured enthalpies start from red P or else from white P, which lies higher).", "Magnetism: no moments survive from a start with parallel spins.", "Band gap (PBE+D3): 0.32 eV, direct, at Γ."]}, "run_times": {"this_calculation": ["The learned potential PET-MAD, first guess at the structure, which DFT may not use (40 atoms): 10 s on 4 vCPUs (AMD EPYC).", "PBE+D3 single point, 3 runs (40 atoms): from 15 s (36 k-points, light settings) to 45 s (18 k-points, spin-polarised) on 4 vCPUs (AMD EPYC), summing to 89 s.", "PBE+D3 single point (40 atoms, 36 k-points, spin-polarised, light settings): 11 s on 16 vCPUs (AMD EPYC).", "PBE+D3 relaxation (40 atoms, 36 k-points, 5 steps): 40 s on 16 vCPUs (AMD EPYC).", "PBE+D3 single point with band energies (40 atoms, 36 k-points, bands at 42 k-points): 30 s on 16 vCPUs (AMD EPYC).", "PBE+D3 single point with band energies (40 atoms, 36 k-points, bands at 4 k-points): 63 s on 4 vCPUs (Intel Xeon).", "s-dftd3, D3 dispersion energies at several volumes (40 atoms): 2 s on 4 vCPUs (Intel Xeon).", "Together these used 33 vCPU-minutes."]}}